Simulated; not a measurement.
{"formula": "Sc6Pt5Zn", "space_group": "Immm", "property": "Bader charges", "method": {"name": "r²SCAN, with Bader's analysis of the density", "program": "our DFT code", "known_error": "In our tests on over 100 crystals, our DFT code's and VASP's mean charges of an element differed by 0.01 e in the median, and by about 0.3 e at most, in perchlorates, where our DFT code's match a calculation with all the electrons."}, "notes": ["Sites are numbered by element in the order of the structure's list, and are given only where an element's atoms differ by 0.05 e or more.", "A Bader charge is not an oxidation state: in a salt it's usually smaller, and in an alloy it also counts how the atoms share the space.", "Our own script averages the atoms' charges, and gives any maximum of the density on a bond between two like atoms of a non-metal or metalloid to those atoms.", "Electrons between the atoms, as in an electride, count as an atom's unless the density has a maximum there.", "The values leave out spin–orbit coupling."], "structure": {"cell": {"a": 4.627, "b": 6.591, "c": 14.019}, "sites": [["Sc", "4g", 0, 0.2432, 0], ["Sc", "8l", 0, 0.2535, 0.3323], ["Pt", "2b", 0, 0.5, 0.5], ["Pt", "4i", 0, 0, 0.1753], ["Pt", "4j", 0.5, 0, 0.3445], ["Zn", "2c", 0.5, 0.5, 0]], "relaxed_in": "r²SCAN", "starting_structure": "a calculated one from the Alexandria database"}, "values": {"mean_charges_e": {"Sc": 1.65, "Pt": -1.85, "Zn": -0.65}, "charges_of_unlike_sites_e": {"Pt1": -1.98, "Pt2": -1.74, "Pt3": -1.89}, "mean_basin_volumes_Å3": {"Sc": 10.3, "Pt": 26.6, "Zn": 18.9}}, "ground_state": {"method": "r²SCAN", "program": "our DFT code", "energy_above_hull_meV_per_atom": 6, "magnetic_order": "none"}, "run_times": {"this_property": ["Our DFT code, r²SCAN single point with Bader charges (12 atoms, 432 k-points): 11 s on 16 vCPUs (AMD EPYC)."]}}